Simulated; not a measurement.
{"formula": "Fr2ReCl6", "space_group": "Fm-3m", "property": "electric field gradients and quadrupole couplings", "method": {"name": "r²SCAN+rVV10", "program": "dft", "known_error": "In our tests on 74 crystals, none a known magnet or with a U, 83 quadrupole couplings lay typically 10% from the measured ones, but small ones can be far off, and in four salts with nearly degenerate d orbitals Fe's Mössbauer splittings were mostly 1.6 to 3 times too large."}, "notes": ["The gradients are for atoms at rest. Vzz is the tensor's principal value of largest size. A coupling is the size of eQVzz/h, for the isotope's tabulated quadrupole moment Q (Stone, IAEA, INDC(NDS)-0833, 2021).", "Spin–orbit coupling is left out, which can move the gradients at and beside Re. In our tests it moved some heavy elements' by next to nothing, and Bi's in Bi₂Se₃ by over half.", "We haven't compared a gradient at Fr with measurement, so the known error doesn't cover it.", "The gradients are those of the magnetic state, whose order, uneven filling of the orbitals or slight distortion can give a site a gradient or an asymmetry that the structure's symmetry forbids. Where it makes a site's atoms differ, the largest is given. An NQR line leaves out the hyperfine field of that order, which would split it.", "The remaining notes are on the crystal's structure and ground state.", "Nearly all the compounds of Fr from which the hull is built are copies of like elements' compounds, so a missing competing phase is likelier than usual.", "Without a U, the gap in r²SCAN+rVV10 of a compound with moments on an open d shell can be several times too narrow.", "With spin–orbit coupling a gap in r²SCAN+rVV10 is usually too narrow, so it needn't be nearer the real one than the gap without.", "The magnetic orders were compared without spin–orbit coupling, which is strong on Re, and can change which is lowest.", "r²SCAN+rVV10 can choose the wrong magnetic order, or give one to a crystal that really has none."], "values": {"sites": {"Fr": {"Vzz_1e21_V_per_m2": 0.091, "asymmetry": 0.0}, "Re": {"Vzz_1e21_V_per_m2": null}, "Cl": {"Vzz_1e21_V_per_m2": 14.7, "asymmetry": 0.0, "Vzz_axis": "along ⟨100⟩ (towards a neighbouring Re)", "isotope": "35Cl", "quadrupole_coupling_size_MHz": 29.0, "highest_NQR_line_MHz": 14.5}}}, "structure": {"cell": {"a": 10.328}, "sites": [["Fr", "8c", 0.25, 0.25, 0.25], ["Re", "4a", 0, 0, 0], ["Cl", "24e", 0.2295, 0, 0]], "relaxed_in": "r²SCAN+rVV10", "starting_structure": "a guess, made by putting other elements into another crystal's structure, with its cell estimated from like compounds, by learned potentials and a fit to DFT's volumes"}, "ground_state": {"method": "r²SCAN+rVV10", "program": "dft", "energy_above_hull_meV_per_atom": 0, "magnetic_order": "antiferromagnetic"}, "notes_on_the_results": {"notes": ["In 10²¹ V/m², Vzz comes out as +0.01 (asymmetry 0.00) at Re. That isn't given as a value, since this run lacks the harder PAW data that we use for that element.", "Among the atoms of Cl, Vzz lies along 3 different directions.", "By Löwdin's projections, Cl's p orbital along the axis of Vzz holds 1.66 electrons, and the two across it 1.92 each on average. These counts move charge from anions to cations, so they compare only between sites with like neighbours, and to about 0.03 electron. In our tests such counts followed large changes of a gradient, but not always those of about 10%."]}, "run_times": {"this_property": ["r²SCAN+rVV10 single point with electric field gradients (18 atoms, 108 k-points, spin-polarised): 35 s on 16 vCPUs (Intel Xeon).", "r²SCAN+rVV10 single point (18 atoms, 108 k-points, spin-polarised): 19 s on 16 vCPUs (AMD EPYC).", "Together these used 14 vCPU-minutes."]}}